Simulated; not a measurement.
{"property": "XPS core-level shifts at a defect", "host": "monoclinic HfO₂", "formula": "HfO2", "space_group": "P2_1/c", "defect": "S on a site of O next to Si on a site of Hf", "symbol": "S_O–Si_Hf(0)", "charge": 0, "series": ["Core-level shifts of S in monoclinic HfO₂", "Core-level shifts of Si in monoclinic HfO₂", "Core-level shifts of the host's atoms around a guest on a site of O next to Si on a site of Hf in monoclinic HfO₂"], "method": "Every value is calculated by DFT, and not measured, in the plane-wave PAW program VASP 6.6.1. The cell has 144 sites, on a lattice from r²SCAN in our DFT code, with one mean-value k-point, a cutoff of 410 eV and the PAW files Hf_sv_GW, O, S_GW and Si_GW. The start is the lowest state of this charge in an earlier search of many sites, shapes and spins, in r²SCAN and HSE06. Its relaxation is in the meta-GGA r²SCAN, as a closed shell. That state's bonds, charges and core levels are used to choose at most three atoms, within 5.5 Å of the defect. On that structure, r²SCAN, the screened hybrid HSE06 and the GGA PBEsol give each one's binding energy as the difference of two total energies (ΔSCF), without and with a whole core hole. Its electron leaves the cell, the valence electrons relax, and the atoms and the other core electrons are held. The hole has no spin, and there is no spin–orbit coupling. Such an energy holds a constant of the PAW file, so only its shift is given, from a reference in the same supercell. Our own code aligns each cell with the perfect one by its far atoms' core levels, and takes out the potential of a charged defect's images, as Kumagai and Oba's point charges (Phys. Rev. B 89, 195205) in the crystal's calculated static permittivity. Bader charges are from critic2, with the smooth valence density summed in the whole density's basins, so they can differ from all-electron ones. The warm-ups start from neutral atoms' density, which in a charged cell draws a harmless warning from VASP's mixer (BRMIX).", "definitions": "A positive shift is to a higher binding energy. It's that between two peaks of one sample, with one Fermi level, in the limit of few defects. A defect that moves the Fermi level also moves all the peaks together, which isn't counted. A charged defect's own potential is counted, with no screening by free carriers or by a nearby defect of the other sign. The initial-state part is from the Kohn–Sham core level in the ground state, and the screening part is the rest, which is negative where the electrons screen the hole better than at the reference. The final state is the one that an SCF with a closed shell reached, and there are no satellites, widths or intensities. Few atoms lie beside a dilute defect, so a shift doesn't show that its peak could be seen. A small v is a vacancy.", "lab_check": "This method missed its lab check, whose mark was a mean miss of 25%. On 36 shifts of a host's atom with one or two known bonds changed, r²SCAN's mean miss was 0.63 eV, or 56% of the measured shifts' mean size (59% in HSE06 and 52% in PBEsol). Of the 34 that were measured at 0.3 eV or more, it gave 33 the right sign and 1 almost no shift, but it gave the smaller shift of Si–H in silicon the wrong sign. All are lines of O, C, Si, Ge or As, so no metal's line was checked, and none was measured at a lone defect in a bulk crystal. They are of the same bond at a surface, at an interface or in a film, where its strain, screening and charge differ. Our shift was too large in 13 of the 14 where our defect was charged (mostly O–H), and too small in 15 of the 22 where it was neutral. On 6 shifts between two forms of a guest, mostly in heavily doped or implanted samples, r²SCAN's mean miss was 2.55 eV (89%), with every sign right. Most of that miss is from two shifts in SiO₂ between forms of opposite charge, which it made about 2.5 times too large.", "known_error": "In our tests in r²SCAN, a cell about twice as large moved 35 shifts at 16 charged defects by a mean 0.02 eV (1.5% of their mean size) and at most 0.08, and 12 shifts at 6 neutral ones by a mean 0.04 eV (6%) and at most 0.15, at a deep defect in silicon. A cutoff of 600 eV with harder PAW files for the light elements moved 20 shifts by a mean 0.01 eV (0.7%). Like atoms' core levels in the perfect cells differ by up to 0.04 eV, and mostly by under 0.01, so a shift of under 0.1 eV means little. Searching 61 defects again, with three times the random moves, found a lower state at 7 of their 183 stable charges (4%).", "notes": ["A list of an atom's neighbours stops at twelve or fourteen, and may skip mere contacts, so more atoms can lie within its range of lengths.", "In our tests on a few gas molecules, the frozen core of this PAW file for S made S 2p shifts about 6% larger than all-electron ΔSCF's in PySCF.", "In our tests on a few gas molecules, the frozen core of this PAW file for Si made Si 2p shifts about 10% larger than all-electron ΔSCF's in PySCF with bonds to F or Cl, and about 20% with bonds to O.", "In our tests on a few gas molecules, this PAW file for Hf, with its frozen core, made Hf 4f shifts from the HfO₂ molecule's line about 0.3 eV (19%) larger than all-electron ΔSCF's in PySCF."], "lines": [{"line": "S 2p", "atom": "S1", "which": "the defect's own S", "neighbours_in_r²SCAN": "1 Si at 2.20 Å, 3 Hf at 2.50 to 2.61 Å and 4 O at 2.66 to 2.84 Å", "Bader_charge_in_r²SCAN_e": -1.21, "against": "the line of S_O(0) in the same crystal", "shift_eV": {"r²SCAN": 0.65, "HSE06": 0.64, "PBEsol": 0.61}, "agreement_between_methods": "The three methods agree on the sign. They span 0.04 eV, or 6% of their mean size.", "parts_in_r²SCAN_eV": {"initial_state": 0.61, "screening": 0.04}, "alignment_and_images_included_in_r²SCAN_eV": -0.06, "reference_sites_in_r²SCAN": [{"neighbours": "5 Hf at 2.37 to 3.18 Å and 8 O at 2.68 to 3.00 Å", "Bader_charge_e": -1.11}]}, {"line": "Si 2p", "atom": "Si2", "which": "the defect's own Si", "neighbours_in_r²SCAN": "4 O at 1.67 to 1.84 Å and 1 S at 2.20 Å", "Bader_charge_in_r²SCAN_e": 3.11, "against": "the line of Si_Hf(0) in the same crystal", "shift_eV": {"r²SCAN": -0.29, "HSE06": -0.29, "PBEsol": -0.28}, "agreement_between_methods": "The three methods agree on the sign. They span 0.01 eV, or 3% of their mean size.", "parts_in_r²SCAN_eV": {"initial_state": 0.0, "screening": -0.29}, "alignment_and_images_included_in_r²SCAN_eV": 0.08, "reference_sites_in_r²SCAN": [{"neighbours": "4 O at 1.64 to 1.73 Å", "Bader_charge_e": 3.15}]}, {"line": "Hf 4f", "atom": "Hf7", "which": "the Hf whose bonds the defect changes most, or one of several such, which is on or near a site of its own, 2.5 Å from the nearest part of the defect", "neighbours_in_r²SCAN": "6 O at 2.02 to 2.24 Å and 1 S at 2.50 Å", "Bader_charge_in_r²SCAN_e": 2.59, "against": "the line of Hf in the perfect crystal", "shift_eV": {"r²SCAN": -0.41, "HSE06": -0.43, "PBEsol": -0.39}, "agreement_between_methods": "The three methods agree on the sign. They span 0.04 eV, or 10% of their mean size.", "parts_in_r²SCAN_eV": {"initial_state": -0.3, "screening": -0.11}, "alignment_and_images_included_in_r²SCAN_eV": 0.02, "reference_sites_in_r²SCAN": [{"neighbours": "7 O at 2.04 to 2.25 Å", "Bader_charge_e": 2.65}]}], "structure_in_r²SCAN": {"shape": "One S lies 0.48 Å from a 4-fold site of O, with 1 Si at 2.20 Å, 3 Hf at 2.50 to 2.61 Å and 8 O at 2.66 to 3.04 Å. One Si lies 0.57 Å from a 7-fold site of Hf, with 4 O at 1.67 to 1.84 Å and 1 S at 2.20 Å. Those two atoms are 2.20 Å apart. The site of O that holds S is of kind 1 of 2, which has 4 Hf at 2.14 to 2.25 Å in the perfect crystal.", "largest_force_eV_per_Å": 0.03, "triplet_above_the_closed_shell_at_this_structure_and_k_point_eV": 4.28, "nearest_and_most_shifted_atoms": {"columns": "atom, x, y and z (Å from the defect's middle), Bader charge (e), and initial-state shift (eV; Hf 4f, O 1s, S 2p and Si 2p) from its own site in the perfect crystal, or for one of the defect's own atoms from its reference", "rows": ["S1 -0.427 -0.681 -0.748 -1.21 +0.61", "Si2 0.427 0.681 0.748 +3.11 +0.00", "O3 1.100 1.884 -0.192 -1.49 +0.49", "O4 0.872 1.107 2.330 -1.45 +0.50", "O5 1.732 -0.516 0.794 -1.44 +0.29", "O6 -1.187 1.425 1.243 -1.47 +0.15", "Hf7 -1.833 0.093 -2.665 +2.59 -0.30", "Hf8 -2.252 -2.186 0.109 +2.59 -0.17", "Hf9 0.488 -2.639 -2.211 +2.59 -0.02", "O10 -1.327 1.763 -1.490 -1.28 -0.81", "O11 -1.222 -1.293 1.803 -1.29 -0.50", "O12 -2.906 -1.505 -1.858 -1.31 -0.07", "O13 -0.226 -1.160 -3.591 -1.36 -0.08", "Hf14 2.562 -0.046 2.692 +2.63 -0.09", "O15 2.213 -1.550 -1.894 -1.29 +0.04", "O16 -1.094 -3.677 -1.194 -1.35 +0.04", "Hf17 2.889 -2.147 0.016 +2.66 +0.27", "Hf18 -0.419 -2.634 3.097 +2.64 -0.25"]}, "references": {"S_O(0)": "One S lies 0.70 Å from a 3-fold site of O, with 4 Hf at 2.37 to 3.05 Å and 8 O at 2.68 to 3.00 Å. The site of O that holds S is of kind 2 of 2, which has 3 Hf at 2.04 to 2.14 Å in the perfect crystal.", "Si_Hf(0)": "One Si lies 0.52 Å from a 7-fold site of Hf, with 4 O at 1.64 to 1.73 Å."}, "primitive_cell_Å": ["5.1136 0.0000 -0.0068", "0.0000 5.1816 0.0000", "-0.8647 0.0000 5.2237"], "supercell_matrix": [[-1, 2, -1], [1, 2, 1], [2, -1, -1]], "nearest_image_Å": 12.4}, "run_times": ["r²SCAN relaxation in VASP, with core levels and a triplet's single point, 3 runs (144 atoms): 533 to 740 s each on 16 vCPUs (AMD EPYC, Intel Xeon).", "r²SCAN relaxation of the perfect cell in VASP, with core levels and Bader charges (144 atoms): 341 s on 16 vCPUs (AMD EPYC).", "r²SCAN single point in VASP, and its Bader charges in critic2, 4 runs (144 atoms): 196 to 348 s each on 16 vCPUs (AMD EPYC, Intel Xeon).", "r²SCAN single points without a core hole and with each, in VASP, from a semilocal warm-up, 5 runs (144 atoms): 305 to 891 s each on 16 vCPUs (AMD EPYC, Intel Xeon).", "HSE06 single point without a core hole, in VASP, from a semilocal warm-up, 4 runs (144 atoms): 1,096 to 2,164 s each on 16 vCPUs (AMD EPYC, Intel Xeon).", "HSE06 single point with a core hole, in VASP, from a semilocal warm-up, 8 runs (144 atoms): 1,254 to 2,163 s each on 16 vCPUs (AMD EPYC, Intel Xeon).", "PBEsol single points without a core hole and with each, in VASP, from a semilocal warm-up, 5 runs (144 atoms): 185 to 549 s each on 16 vCPUs (AMD EPYC).", "PBEsol single point without a core hole, in VASP, from a semilocal warm-up (144 atoms): 222 s on 16 vCPUs (AMD EPYC)."]}